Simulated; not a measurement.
{"formula": "CsUP3O11", "space_group": "P2_1/c", "property": "elastic stiffness", "method": {"name": "r²SCAN, from the stresses under strains of about 1% with the atoms relaxed, at 0 K", "program": "dft", "known_error": "In our tests of r²SCAN on semiconductors and insulators without moments, the bulk modulus was typically 6% from the measured one (167 crystals), and the shear modulus 4%, mostly too high (57)."}, "notes": ["The constants are the independent ones, in Voigt's notation, with x along a and y in the plane of a and b.", "The first three moduli are a polycrystal's, as Hill's means of Reuss's and Voigt's bounds, and they give the sound speeds and the Debye temperature. The hydrostatic bulk modulus is a single crystal's, in the limit of zero pressure. The minimum conductivity is Cahill's estimate of what vibrations alone would carry in the same solid fully disordered, at high temperature, and isn't the crystal's.", "An elastically stable crystal can still have unstable vibrations.", "The values leave out spin–orbit coupling.", "The remaining notes are on the crystal's structure and ground state.", "Where empty 5f levels set the gap, that in r²SCAN can be far narrower than a hybrid functional's, and we haven't tested it against measurement.", "With spin–orbit coupling a gap in r²SCAN is usually too narrow, so it needn't be nearer the real one than the gap without."], "caution": "The crystal's structure or ground state is in some doubt; see the notes after the results.", "values": {"bulk_modulus_GPa": 40.6, "shear_modulus_GPa": 18.5, "young_modulus_GPa": 48.1, "poisson_ratio": 0.3, "elastically_stable": true, "elastic_constants_GPa": {"C11": 102, "C12": 19.3, "C13": 36.7, "C22": 45.8, "C23": 30.7, "C33": 67.8, "C44": 15.9, "C55": 34.1, "C66": 10.7, "C15": -2.6, "C25": 3.5, "C35": 4.9, "C46": 1.7}, "density_g_per_cm3": 4.22, "hydrostatic_bulk_modulus_GPa": 38.0, "bulk_modulus_bounds_GPa": [38.0, 43.3], "shear_modulus_bounds_GPa": [16.2, 20.8], "universal_anisotropy_index": 1.5, "bulk_over_shear_modulus": 2.2, "young_moduli_along_x_y_z_GPa": [81.4, 31.7, 40.8], "linear_compressibilities_along_x_y_z_per_TPa": [4.89, 16.8, 4.63], "longitudinal_sound_speed_km_per_s": 3.93, "transverse_sound_speed_km_per_s": 2.09, "mean_sound_speed_km_per_s": 2.34, "debye_temperature_K": 278, "minimum_lattice_thermal_conductivity_W_per_m_K": 0.72}, "structure": {"cell": {"a": 7.078, "b": 10.96, "c": 13.5, "beta": 106.06}, "sites": [["Cs", "4e", 0.1617, 0.0073, 0.3892], ["U", "4e", 0.3392, 0.7293, 0.6748], ["P", "4e", 0.1778, 0.6282, 0.3925], ["P", "4e", 0.2136, 0.1386, 0.9037], ["P", "4e", 0.2163, 0.1989, 0.1138], ["O", "4e", 0.0071, 0.1796, 0.8568], ["O", "4e", 0.0557, 0.1146, 0.1469], ["O", "4e", 0.134, 0.1815, 0.5737], ["O", "4e", 0.2404, 0.719, 0.3259], ["O", "4e", 0.2434, 0.0039, 0.8641], ["O", "4e", 0.2411, 0.6474, 0.5059], ["O", "4e", 0.2566, 0.115, 0.0238], ["O", "4e", 0.2783, 0.6232, 0.1191], ["O", "4e", 0.3715, 0.2179, 0.8851], ["O", "4e", 0.3955, 0.1879, 0.2024], ["O", "4e", 0.3944, 0.5832, 0.7308]], "relaxed_in": "r²SCAN", "starting_structure": "a measured one from the Crystallography Open Database"}, "ground_state": {"method": "r²SCAN", "program": "dft", "energy_above_hull_meV_per_atom": 0, "magnetic_order": "none"}, "notes_on_the_results": {"notes": ["The remaining notes are on the crystal's structure and ground state.", "The ground state's band edges weren't searched for again with spin–orbit coupling, so its gap with that may be too wide."]}, "run_times": {"this_property": ["r²SCAN relaxation in a fixed cell for the elastic constants, 9 runs (64 atoms, 24 k-points): from 87 s (6 steps) to 3.4 min (8 steps) on 16 vCPUs (Intel Xeon), summing to 21 min."]}}